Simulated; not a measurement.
{"formula": "LiZr5P6", "space_group": "C2/m", "property": "relaxed structure and formation energy", "method": {"name": "r²SCAN", "program": "dft", "known_error": "On compounds other than oxides and halides in our tests, it missed measured formation enthalpies by 0.06 eV per atom and volumes by 1.6% on average. Its competing phases and elements may have used any of our builds. Put on one zero, their energies agreed within 0.13 meV per atom in nine of ten, but about one magnetic run in fifty ended in another state."}, "notes": ["A learned potential took the relaxation's first steps, and DFT finished it. No distortion of lower symmetry was looked for, except any that an order of spins or orbitals brings, so the crystal may be unstable against one.", "The hull is built from a list of measured and predicted phases of these elements, in the same method. Most of those were relaxed by a learned potential and then loosely by DFT, which in a few left the potential's cell as it was.", "In our tests the cohesive energies of 22 transition metals missed by 0.4 eV per atom on average, and a compound carries its elements' errors in proportion.", "The states at the Fermi level are averaged over about 0.1 eV.", "A label such as Zr1 counts that element's sites, in the structure's order.", "Our list of phases has no other structure of this formula, so none was compared."], "values": {"formation_energy_eV_per_atom": -1.407, "energy_above_hull_meV_per_atom": 0, "cohesive_energy_eV_per_atom": 5.6, "band_gap_eV": 0.0, "states_at_fermi_level_per_eV_per_atom": 0.33, "unenhanced_sommerfeld_coefficient_mJ_per_K2_per_mol_of_atoms": 0.78, "density_g_per_cm3": 4.86, "volume_Å3_per_atom": 18.46, "magnetic_order": "none", "dimensions_of_bonding": 3, "is_polar": false, "nearest_neighbours_Å": {"Li–P": 2.62, "Zr–P": 2.63}, "neighbours": {"Li": "6 P (2 at 2.62 and 4 at 2.63 Å) [LiP₆ octahedron]", "Zr1": "6 P (4 at 2.64 and 2 at 2.67 Å) [ZrP₆ octahedron]", "Zr2": "6 P (2 at 2.63 and 4 at 2.65 Å) [ZrP₆ octahedron]", "Zr3": "6 P (2 at 2.63, 2 at 2.64 and 2 at 2.68 Å) [ZrP₆ octahedron]", "P1": "1 Li at 2.62 Å and 5 Zr (4 at 2.63 and 1 at 2.67 Å)", "P2": "1 Li at 2.63 Å and 5 Zr (2 at 2.64, 2 at 2.65 and 1 at 2.68 Å)"}, "shortest_distances_of_other_pairs_Å": {"Zr–Zr": 3.68, "Li–Zr": 3.72}, "lowest_mixture_of_other_formulas": [{"formula": "ZrP", "space_group": "P6_3/mmc", "share_of_atoms": 0.778, "formation_energy_eV_per_atom": -1.557, "structure_is_from": "the Materials Project"}, {"formula": "Li2ZrP2", "space_group": "P-3m1", "share_of_atoms": 0.139, "formation_energy_eV_per_atom": -1.091, "structure_is_from": "Alexandria"}, {"formula": "LiP2", "space_group": "P2_1/c", "share_of_atoms": 0.083, "formation_energy_eV_per_atom": -0.474, "structure_is_by_analogy": true}], "energy_above_that_mixture_meV_per_atom": -5}, "structure": {"cell": {"a": 6.477, "b": 11.205, "c": 6.479, "beta": 109.54}, "sites": [["Li", "2a", 0, 0, 0], ["Zr", "2d", 0, 0.5, 0.5], ["Zr", "4g", 0, 0.3345, 0], ["Zr", "4h", 0, 0.164, 0.5], ["P", "4i", 0.2484, 0, 0.7532], ["P", "8j", 0.2487, 0.1657, 0.2494]], "relaxed_in": "r²SCAN", "before_relaxation": {"source": "a calculated one from the Alexandria database", "space_group": "C2/m", "cell": {"a": 6.478, "b": 11.209, "c": 6.479, "beta": 109.46}, "sites": [["Li", "2a", 0, 0, 0], ["Zr", "2d", 0, 0.5, 0.5], ["Zr", "4g", 0, 0.3342, 0], ["Zr", "4h", 0, 0.165, 0.5], ["P", "4i", 0.2464, 0, 0.754], ["P", "8j", 0.2473, 0.1647, 0.248]]}}, "notes_on_the_results": {"notes": ["Through its 6 P, Li shares edges with 12 Zr, and corners with 6 Zr. Through their 6 P, Zr1 and Zr3 each share edges with 2 Li and 10 Zr, and corners with 2 Li and 4 Zr (Zr–P–Zr 179°). Through its 6 P, Zr2 shares edges with 3 Li and 9 Zr, and corners with 6 Zr (Zr–P–Zr 179°).", "The formation energy is relative to bcc Li, ω-Zr (lower in r²SCAN than its usual form) and black P (measured enthalpies usually start from red P or else from white P, which lies higher).", "The relaxed crystal is itself among the listed phases, one from Alexandria.", "No lower state came from starting with parallel spins."]}, "run_times": {"relaxation_and_ground_state": ["The learned potential PET-MAD, first guess at the structure, which DFT may not use (12 atoms): 11 s on 4 vCPUs (AMD EPYC).", "r²SCAN single point, 2 runs (12 atoms): 7 s (160 k-points, light settings) and 9 s (36 k-points, spin-polarised) on 4 vCPUs.", "r²SCAN single point, 3 runs (12 atoms): from 11 s (160 k-points, spin-polarised, light settings) to 18 s (8×8×8 k-mesh) on 16 vCPUs (Intel Xeon), summing to 42 s.", "r²SCAN relaxation (12 atoms, 192 k-points, 5 steps): 18 s on 16 vCPUs (Intel Xeon).", "r²SCAN single point with band energies (12 atoms, 6×6×6 k-mesh, bands at 282 k-points): 20 s on 16 vCPUs (Intel Xeon).", "Together these used 23 vCPU-minutes."]}}